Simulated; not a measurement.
{"formula": "CsRb2NpF6", "space_group": "C2/m", "property": "refractive index and optical absorption", "method": {"name": "r²SCAN by independent particles, moved to HSE06's gap, without excitons, local fields, phonons or spin–orbit coupling", "program": "dft", "known_error": "We have no test on magnets, and in our tests on 54 other crystals with direct gaps over 1.2 eV, it missed the refractive index measured below the gap by 3% on average."}, "notes": ["Spin–orbit coupling, which is left out, splits a partly filled f shell, and may change the gap and this spectrum markedly.", "The onsets share the error of HSE06's gap. We have no test on such magnets, and in our tests on four magnetic dioxides of actinides HSE06 missed the measured gap by 0.3 eV on average.", "The remaining notes are on the crystal's structure and ground state.", "A partly filled 5f shell has several states in r²SCAN, and a calculation can end in one that is up to 0.1 eV per atom above the lowest, with another gap and another ranking of the magnetic orders.", "The ground state's moments on neptunium are the spins alone, without the orbital moments that spin–orbit coupling brings. The real moments on neptunium, and their order, may be quite different, or they may vanish.", "r²SCAN puts the filled 5f levels of neptunium too high and the empty ones too low, so the real gap may be much wider than r²SCAN's, as it was by 1.5 to 2 eV in our tests of three dioxides.", "The ground state's two gaps alone don't show whether spin–orbit coupling has inverted the bands.", "With spin–orbit coupling a gap in r²SCAN is usually too narrow, unless the bands are inverted, so it needn't be nearer the real one than the gap without.", "r²SCAN can choose the wrong magnetic order, or give one to a crystal that really has none."], "caution": "Some of these results are doubtful; see the notes after them.", "structure": {"cell": {"a": 11.959, "b": 6.95, "c": 6.951, "beta": 123.78}, "sites": [["Cs", "2a", 0, 0, 0], ["Rb", "4i", 0.248, 0, 0.7131], ["Np", "2d", 0, 0.5, 0.5], ["F", "4i", 0.2925, 0, 0.15], ["F", "8j", 0.0858, 0.273, 0.3721]], "relaxed_in": "r²SCAN", "starting_structure": "a calculated one from the Alexandria database"}, "values": {"refractive_index_at_long_wavelengths": 1.46, "electronic_permittivity": 2.14, "refractive_index_at_589_nm": 1.48, "refractive_index_at_589_nm_by_polarisation": {"along b": 1.47, "nearly perpendicular to the ab plane": 1.47, "at 8° from a": 1.51}, "birefringence_at_long_wavelengths": 0.023, "birefringence_at_589_nm": 0.043, "abbe_number": null, "onset_of_direct_absorption_at_1_per_μm_eV": 4.39, "onset_above_band_gap_eV": 2.3, "onset_of_direct_absorption_at_10_per_μm_eV": 4.76, "direct_absorption_at_589_nm_per_μm": 0.041, "efficiency_of_an_ideal_solar_cell_0.5_μm_thick_by_direct_absorption_percent": 2.8}, "ground_state": {"method": "r²SCAN", "program": "dft", "energy_above_hull_meV_per_atom": 64, "magnetic_order": "ferromagnetic", "kind_of_order_is_decided_in_this_method": false}, "notes_on_the_results": {"notes": ["Every transition is moved up by 1.31 eV, which makes the least direct gap 2.10 eV, as in HSE06. That is also its band gap, to within 0.02 eV.", "The transition across r²SCAN's least direct gap, at Γ, is weak: its Kane energy 2|p|²/m is 0.02 eV, as a mean over polarisations. No transition at that point up to 3.0 eV higher has a mean Kane energy of 1 eV.", "Direct absorption that is under 1 per μm, but can still matter in a thick piece, begins at the least direct gap of 2.10 eV.", "Some polarisation reaches 1 per μm at 4.36 eV, and at 4.56 eV all of them do, a spread of 0.20 eV. The first polarisation lies at 11° from a and the last nearly perpendicular to the ab plane, 84° apart.", "Up to 9 eV, the mean ε₂, smoothed by 0.1 eV, has a peak of 0.63 at 4.9 eV.", "Light of 589 nm lies above the direct gap, so the index there is the real part of a complex one, which we haven't tested and which can change fast with the wavelength. The mean index rises by 0.0073 from 656 to 486 nm, for an Abbe number of 66.2, which doesn't count, since the crystal absorbs at or near those wavelengths.", "Sunlight (AM1.5G) offers 12.7 mA/cm² above the band gap of 2.09 eV, of which a film 500 nm thick on a mirror, with no reflection at its front, absorbs 1.8. With only the radiative loss of a perfect absorber with that gap, a film's efficiency would be 2.8%. That is as uncertain as the absorption near the edge.", "The shift exceeds the gap that it corrects, so the strength of the absorption near the edge is uncertain. Where that absorption is strong, the index is uncertain too, even at long wavelengths. In a magnet one shift for all transitions is crude, and those within an ion's own shell, which colour many such crystals, are missing. With Np, spin–orbit coupling could lower the edge by anything from almost nothing to about 1.2 eV, and no value from this spectrum is corrected for that. If p, d or f levels of Np form a band edge, spin–orbit coupling mixes them, which can brighten a weak or forbidden transition, though not one that parity forbids, and can shrink the spread between polarisations. r²SCAN misplaces the f levels of Np, so the transitions from or to them are unreliable.", "The remaining notes are on the crystal's structure and ground state.", "The magnetic order is undecided, since the lowest states are too close to rank with confidence."]}, "run_times": {"this_property": ["HSE06 single point with band energies (10 atoms, 3×3×3 k-mesh, bands at 5 k-points, spin-polarised): 4.7 min on 16 vCPUs (Intel Xeon).", "PBEsol+U single point, 2 runs (10 atoms, 16 k-points, spin-polarised): 19 to 25 s each on 4 vCPUs (Intel Xeon).", "PBEsol+U search for the lowest filling of the orbitals (10 atoms, 16 k-points, spin-polarised, light settings): 56 s on 4 vCPUs (Intel Xeon).", "HSE06 single point with band energies, with its SCF unconverged, 2 runs (10 atoms, 3×3×3 k-mesh, bands at 5 k-points, spin-polarised): 52 to 57 s each on 16 vCPUs.", "r²SCAN single point with independent-particle optics, 2 runs (10 atoms, 192 k-points, spin-polarised): 69 s (1 k-point for the optics, 28 empty bands) and 8.7 min (57 empty bands, k·p interpolation between the k-points) on 16 vCPUs (Intel Xeon).", "Together these used 4.5 vCPU-hours."]}}